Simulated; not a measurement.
{"formula": "Ti(SeO3)2", "space_group": "P2_1/c", "property": "orbital make-up of the electronic states", "method": {"name": "r²SCAN, with Löwdin's projections of the states", "program": "our DFT code", "known_error": "In our tests on 61 crystals, our DFT code and VASP agreed within 0.05 eV on a centre and 1 point on a share nine times in ten, but another choice of orbitals often changes a share by 10 to 60% of itself, and typically moves a centre by 0.1 eV, or by 0.3 for an early metal's d and 0.7 for a metal's p."}, "notes": ["Our DFT code projects the states on free atoms' orbitals, made orthogonal by Löwdin's method, and our own script averages over energy, so counts and shares are approximate.", "A shell's centre is the mean energy of the middle 80% of its filled states, over all its element's atoms, and its marks are the means around their 10% and 90% points. Its count includes its share of the bonds, so a formally empty shell has one too.", "What a shell has below the lowest energy that is counted, as in the 2s bands of N, O and F, is left out, so its count can be short.", "Energies are from the valence-band top, and states are counted down to −12 eV. A shell may have gaps between its marks, so its centre is a mean and needn't be a level. Weight in a distant band can pull a mark far out, and the centre too.", "The shares of the highest filled and the lowest empty state are means over any states that are degenerate with them. Those within 0.3 eV can differ, since a flatter band nearby can outweigh that state.", "The rest of the states lies in shells that aren't named, such as most elements' outer s, or in no orbital, as between the atoms. Most metals' empty p shells aren't projected on, so their neighbours' counts and shares take in part of that weight.", "These states are calculated without spin–orbit coupling, which would split Se 4p.", "The remaining notes are on the crystal's structure and ground state.", "The gap in r²SCAN is typically 20 to 30% too narrow, by our tests."], "values": {"filled_shells": {"Ti 3d": {"electrons_per_atom": 1.9, "centre_eV": -3.43, "lower_mark_eV": -7.0, "upper_mark_eV": -1.1}, "Se 4p": {"electrons_per_atom": 2.0, "centre_eV": -4.71, "lower_mark_eV": -6.2, "upper_mark_eV": -1.1}, "O 2p": {"electrons_per_atom": 4.9, "centre_eV": -2.57, "lower_mark_eV": -6.2, "upper_mark_eV": -0.5}}, "shares_within_0.3_eV_of_the_valence_band_top_percent": {"O 2p": 81, "Se 4p": 8, "Ti 3d": 1, "the rest": 9}, "shares_within_0.3_eV_of_the_conduction_band_bottom_percent": {"Ti 3d": 77, "Se 4p": 10, "O 2p": 8, "the rest": 5}, "shares_of_the_highest_filled_state_percent": {"O 2p": 85, "Se 4p": 6, "Ti 3d": 1, "the rest": 7}, "shares_of_the_lowest_empty_state_percent": {"Ti 3d": 76, "Se 4p": 13, "O 2p": 5, "the rest": 5}}, "structure": {"cell": {"a": 4.772, "b": 8.33, "c": 6.846, "beta": 110.91}, "sites": [["Ti", "2a", 0, 0, 0], ["Se", "4e", 0.3656, 0.1417, 0.6784], ["O", "4e", 0.1005, 0.0527, 0.7526], ["O", "4e", 0.26, 0.1616, 0.1712], ["O", "4e", 0.3341, 0.6539, 0.5933]], "relaxed_in": "r²SCAN", "starting_structure": "a measured one from the Crystallography Open Database"}, "ground_state": {"method": "r²SCAN", "program": "our DFT code", "energy_above_hull_meV_per_atom": 0, "magnetic_order": "none"}, "run_times": {"this_property": ["Our DFT code, r²SCAN single point with density of states (18 atoms, 72 k-points, 819-point k-mesh for the density of states): 19 s on 16 vCPUs (AMD EPYC)."]}}